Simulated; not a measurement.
{"formula": "Ba8RhPdAu2", "space_group": "P2/m", "property": "relaxed structure and formation energy", "method": {"name": "r²SCAN", "program": "dft", "known_error": "On alloys and other crystals with few anions or none in our tests, it missed measured formation enthalpies by 0.05 eV per atom and volumes by 1.5% on average. Its competing phases and elements may have used any of our builds. Put on one zero, their energies agreed within 0.13 meV per atom in nine of ten, but about one magnetic run in fifty ended in another state."}, "notes": ["A learned potential took the relaxation's first steps, and DFT finished it. No distortion of lower symmetry was looked for, except any that an order of spins or orbitals brings, so the crystal may be unstable against one.", "The values with spin–orbit coupling rest on a further run, with no atom moved. All the others leave it out.", "The hull is built from a list of measured and predicted phases of these elements, in the same method. Most of those were relaxed by a learned potential and then loosely by DFT, which in a few left the potential's cell as it was.", "In our tests the cohesive energies of 22 transition metals missed by 0.4 eV per atom on average, and a compound carries its elements' errors in proportion.", "The states at the Fermi level are averaged over about 0.1 eV.", "A label such as Ba1 counts that element's sites, in the structure's order.", "The formation energy is relative to bcc Ba, fcc Rh, fcc Pd (ferromagnetic in r²SCAN, unlike the real metal; the moments lower that metal by about 10 meV per Pd atom) and fcc Au.", "Our list of phases has no other structure of this formula, so none was compared."], "structure": {"cell": {"a": 7.6, "b": 9.431, "c": 7.679, "beta": 90.44}, "sites": [["Ba", "2m", 0.2689, 0, 0.2995], ["Ba", "2n", 0.2786, 0.5, 0.3088], ["Ba", "4o", 0.2068, 0.2417, 0.8209], ["Rh", "1a", 0, 0, 0], ["Pd", "1b", 0, 0.5, 0], ["Au", "2l", 0.5, 0.2473, 0.5]], "relaxed_in": "r²SCAN", "before_relaxation": {"source": "a calculated one from the Alexandria database", "space_group": "P2/m", "cell": {"a": 7.589, "b": 9.471, "c": 7.786, "beta": 90.39}, "sites": [["Ba", "2m", 0.2562, 0, 0.3126], ["Ba", "2n", 0.2653, 0.5, 0.3203], ["Ba", "4o", 0.2195, 0.2425, 0.8316], ["Rh", "1a", 0, 0, 0], ["Pd", "1b", 0, 0.5, 0], ["Au", "2l", 0.5, 0.2475, 0.5]]}}, "values": {"formation_energy_eV_per_atom": -0.468, "energy_above_hull_meV_per_atom": 0, "cohesive_energy_eV_per_atom": 3.19, "band_gap_eV": 0.0, "states_at_fermi_level_per_eV_per_atom": 0.47, "unenhanced_sommerfeld_coefficient_mJ_per_K2_per_mol_of_atoms": 1.1, "density_g_per_cm3": 5.13, "volume_Å3_per_atom": 45.87, "magnetic_order": "none", "formation_energy_with_spin_orbit_eV_per_atom": -0.462, "band_gap_with_spin_orbit_eV": 0.0, "states_at_fermi_level_with_spin_orbit_per_eV_per_atom": 0.48, "dimensions_of_bonding": 3, "is_polar": false, "nearest_neighbours_Å": {"Ba–Rh": 3.06, "Ba–Pd": 3.17, "Ba–Au": 3.26}, "neighbours": {"Ba1": "1 Rh at 3.06 Å and 2 Au at 3.29 Å", "Ba2": "1 Pd at 3.17 Å and 2 Au at 3.26 Å", "Ba3": "1 Rh at 3.10 Å, 1 Pd at 3.21 Å and 1 Au at 3.34 Å", "Rh": "6 Ba (2 at 3.06 and 4 at 3.10 Å) [octahedron, angles 85 to 95°]", "Pd": "6 Ba (2 at 3.17 and 4 at 3.21 Å) [octahedron, angles 81 to 99°]", "Au": "6 Ba (2 at 3.26, 2 at 3.29 and 2 at 3.34 Å) [octahedron]"}, "lowest_mixture_of_other_formulas": [{"formula": "Ba6RhAu2", "space_group": "P2_1/c", "share_of_atoms": 0.75, "formation_energy_eV_per_atom": -0.472, "structure_is_from": "OQMD"}, {"formula": "Ba2Pd", "space_group": "R3m", "share_of_atoms": 0.25, "formation_energy_eV_per_atom": -0.452, "structure_is_from": "OQMD"}], "energy_above_that_mixture_meV_per_atom": 0}, "notes_on_the_results": {"notes": ["No lower state came from starting with parallel spins."]}, "run_times": {"relaxation_and_ground_state": ["The learned potential PET-MAD, first guess at the structure, which DFT may not use (12 atoms): 17 s on 4 vCPUs (AMD EPYC).", "r²SCAN single point, 2 runs (12 atoms): 19 s (72 k-points, light settings) and 73 s (3×3×3 k-mesh, spin-polarised) on 4 vCPUs (AMD EPYC).", "r²SCAN single point, 2 runs (12 atoms, 72 k-points, spin-polarised, light settings): 12 to 20 s each on 16 vCPUs (AMD EPYC).", "r²SCAN relaxation, 2 runs (12 atoms): 18 s (160 k-points, 2 steps) and 28 s (72 k-points, 6 steps) on 16 vCPUs (AMD EPYC).", "r²SCAN single point with band energies (12 atoms, 90 k-points, bands at 138 k-points): 20 s on 16 vCPUs (AMD EPYC).", "r²SCAN single point with density of states (12 atoms, 32 k-points, 256-point k-mesh for the density of states): 19 s on 16 vCPUs (AMD EPYC).", "r²SCAN+SOC single point with density of states (12 atoms, 32 k-points, 256-point k-mesh for the density of states): 69 s on 16 vCPUs (AMD EPYC).", "Together these used 57 vCPU-minutes."]}}